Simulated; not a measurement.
{"title": "On MgCl₂(10-14), one Mg atom takes 1 CH₃ in exchange for the surface's halide", "sort": "ligand exchange", "process": "A model of a step in thermal atomic layer etching. Materials and reagents are varied systematically, so this pair needn't be a known or workable etch.", "surface": "MgCl₂(10-14). The reacting atom is one of the top Mg atoms, chosen for its low coordination. It starts with 5 Cl as neighbours, of which no Cl is terminal.", "notation": "Each energy is that of its equation's right side less the left, so it's negative where energy is released. What isn't in square brackets is a gas.", "series": [{"series": "On chlorides, heavier halides and chlorinated surfaces, a metal atom takes 1 CH₃ in exchange for the surface's halide", "what_changes": "the surface", "here": "MgCl₂(10-14)"}, {"series": "On the (10-14) face of a dichloride of the CdCl₂ type, a metal atom takes 1 CH₃ in exchange for the surface's halide", "what_changes": "the compound", "here": "MgCl₂"}, {"series": "On MgCl₂(10-14), one Mg atom takes 1 of an anionic ligand in exchange for the surface's halide", "what_changes": "the ligand", "here": "CH₃"}, {"series": "On MgCl₂(10-14), one Mg atom takes one CH₃ after another", "what_changes": "their number", "here": 1}], "method": {"slab": "The slab was cut from the crystal, at r²SCAN+rVV10's lattice, as a stoichiometric and nonpolar one whose ending the learned potential PET-MAD chose. Both its sides were relaxed in r²SCAN+rVV10 before its lowest atoms were held. For this record DFT relaxed all but the 18 held atoms of the slab's 72 (Mg₂₄Cl₄₈), in a periodic cell of 13.03 by 13.03 Å at 113° (1.56 nm²) that is 27.5 Å high.", "dft": "Plane-wave PAW DFT in our DFT code, with a cutoff of 570 eV (around which the plane waves fade out), the Γ point alone, Gaussian smearing of 0.02 eV and a dipole correction. Each gas is one molecule in a box, at the same cutoff. Structures were converged on r²SCAN+rVV10's own forces, to 0.03 eV/Å unless a doubt says otherwise, by our optimiser, in which a learned potential only chooses the next point. Each energy is then a single point with a search for lower electronic states, magnetic ones included. The values in HSE06-D3(BJ), rev-vdW-DF2, RPBE and ωB97M-V are such single points on r²SCAN+rVV10's structures, and not those methods' own minima or saddles. RPBE has no dispersion term, so can put a state that dispersion binds, as it does a large adsorbed molecule, far too high. The values on a finer k-mesh are single points on the same structures.", "search": "Each changed surface was searched with the potential PET-MAD-S 1.6, learned from r²SCAN without spin, with D3(BJ) added, in 144 to 480 relaxations from random starts, short hot dynamics, ligands placed anew and hops of anions. Only forms in which every ligand is whole and bonded to the reacting atom, and no other metal atom has moved by over 1.6 Å, were counted. Those counts include a deeper search, from new starts and with more moves of anions, for the surface without its Mg atom and 2 Cl. The vacancy was also searched without the limit on moves, which gained 0.1 eV at most. Molecules' shapes and spins were searched with the learned potential OrbMol-v2. DFT relaxed the lowest one or few of each, and its own lowest is given. A lower form may exist.", "crystal": "The bulk crystal is MgCl₂ in the space group R-3m, relaxed in r²SCAN+rVV10, with a 7×7×7 mesh of k-points."}, "known_errors": ["This sort missed our check against the temperatures at which chlorosilanes and TiCl₄ begin to etch fluoride powders, which tests only an order. Over 17 cases, the energy of an atom's whole removal from one flat face in r²SCAN+rVV10 put 28 of 38 like pairs (74%) in the measured order, where the mark was 75% and chance gives 50%. Those cases rest on seven slabs, and no other ligand or sort of surface was tested.", "A search with twice the effort and another seed led DFT to a form of one of the changed surfaces over 0.1 eV lower in 11 of 46 repeated cases (by up to 1.33 eV). Those repeats were made without any deeper search. On halides, slabs with 1.5 to 2.1 times the atoms changed 12 cases' energies by 0.076 eV on average (2.1% of their mean size), and by at most 0.22. VASP, on the same structures and where it found the same total moments, changed 26 cases' energies by 0.035 eV on average (1.3% of their mean size), and by at most 0.18. A finer k-mesh changed 24 cases' energies by 0.007 eV on average (0.2% of their mean size), and by at most 0.08.", "With two or more ligands on the atom, one search alone can miss a far lower form. ", "Molecules and crystals passed our check of the changes between like cases, against measured or tabulated enthalpies, which include the vibrations that these energies lack. r²SCAN+rVV10's mean errors, with their shares of the enthalpies' mean size, were 0.17 eV (5%) for 19 sublimations of halides, 0.10 eV (9%) for 13 gaseous dimers and adducts, 0.31 eV (33%) for 9 gas reactions that each exchange two to four F for Cl (half of it from InF₃ alone) and 0.33 eV (35%) for 4 reactions that form gaseous acetylacetonates. In the first two groups its values mostly lie above the enthalpies. On r²SCAN+rVV10's structures the four shares were 4, 8, 50 and 52% in HSE06-D3(BJ); 11, 10, 39 and 46% in rev-vdW-DF2; 43, 42, 41 and 53% in RPBE; 4, 5, 35 and 24% in ωB97M-V.", "Energies are electronic ones, extrapolated to no smearing, with no zero-point, thermal or entropy terms and no spin–orbit coupling. They hold for this slab and coverage, and the slab's size wasn't varied for this case.", "These are differences between minima. No barrier was calculated, nor any decomposition of the ligands, and each gas is the one written molecule, though some would condense or form larger ones."], "values": [{"quantity": "energy to take up the last ligand from its acid", "definition": "[the starting surface] + CH₄ → [the surface with 1 CH₃ on its Mg atom and 1 Cl fewer] + HCl", "eV": {"r²SCAN+rVV10": 2.84, "HSE06-D3(BJ)": 2.81, "rev-vdW-DF2": 2.71, "RPBE": 2.7, "ωB97M-V": 2.79, "r²SCAN+rVV10 on a finer k-mesh": 2.84}, "agreement": "The 4 methods with dispersion agree on the sign, and span 0.13 eV, or 5% of r²SCAN+rVV10's value. RPBE, without dispersion, has the same sign as r²SCAN+rVV10."}, {"quantity": "energy for the atom to leave with its ligands", "definition": "[the surface with 1 CH₃ on its Mg atom and 1 Cl fewer] → [the surface without its Mg atom and 2 Cl] + MgCl(CH₃)", "eV": {"r²SCAN+rVV10": 2.8, "HSE06-D3(BJ)": 2.84, "rev-vdW-DF2": 2.45, "RPBE": 1.38, "ωB97M-V": 2.77, "r²SCAN+rVV10 on a finer k-mesh": 2.81}, "agreement": "The 4 methods with dispersion agree on the sign, and span 0.39 eV, or 14% of r²SCAN+rVV10's value. RPBE, without dispersion, has the same sign as r²SCAN+rVV10."}, {"quantity": "energy for the atom to leave as its plain halide", "definition": "[the starting surface] → [the surface without its Mg atom and 2 Cl] + MgCl₂", "eV": {"r²SCAN+rVV10": 3.39, "HSE06-D3(BJ)": 3.48, "rev-vdW-DF2": 3.07, "RPBE": 1.98, "ωB97M-V": 3.39, "r²SCAN+rVV10 on a finer k-mesh": 3.39}, "agreement": "The 4 methods with dispersion agree on the sign, and span 0.41 eV, or 12% of r²SCAN+rVV10's value. RPBE, without dispersion, has the same sign as r²SCAN+rVV10."}, {"quantity": "energy of the whole removal from this site", "definition": "[the starting surface] + CH₄ → [the surface without its Mg atom and 2 Cl] + MgCl(CH₃) + HCl", "eV": {"r²SCAN+rVV10": 5.64, "HSE06-D3(BJ)": 5.65, "rev-vdW-DF2": 5.16, "RPBE": 4.08, "ωB97M-V": 5.56, "r²SCAN+rVV10 on a finer k-mesh": 5.64}, "agreement": "The 4 methods with dispersion agree on the sign, and span 0.49 eV, or 9% of r²SCAN+rVV10's value. RPBE, without dispersion, has the same sign as r²SCAN+rVV10."}, {"quantity": "energy of the whole removal from the bulk crystal", "definition": "[one Mg atom's share of the bulk crystal] + CH₄ → MgCl(CH₃) + HCl", "eV": {"r²SCAN+rVV10": 4.96, "HSE06-D3(BJ)": 4.96, "rev-vdW-DF2": 4.51, "RPBE": 3.62, "ωB97M-V": 4.87}, "agreement": "The 4 methods with dispersion agree on the sign, and span 0.45 eV, or 9% of r²SCAN+rVV10's value. RPBE, without dispersion, has the same sign as r²SCAN+rVV10."}], "states": {"about": "All of these are r²SCAN+rVV10's, unless a key names another method. An atom's number is its place in the cell, and a bonded neighbour is any atom within about 1.3 times the sum of the covalent radii. A slab's gap and edges are those of the whole thin slab at its k-points, surface states and underside included, so they aren't the material's own. Where a molecule has no bound empty level, its LUMO is a state of its box. The dipole is the whole cell's, and is positive where its positive end is on top. Numbers differ from state to state. Positions are those of the reacting atom, its ligands and their bonded neighbours, or of the atoms around a vacancy, with the vacuum along +z.", "each": [{"state": "the starting surface", "formula": "Mg₂₄Cl₄₈", "bonded_neighbours_Å": {"Mg24": "Cl66 2.39, Cl61 2.39, Cl48 2.44, Cl58 2.56, Cl59 2.56"}, "bonds_that_tie_it_to_the_surface_Å": {"Mg24": [2.39, 2.39, 2.44, 2.56, 2.56]}, "bader_charges_e": {"Mg24": 1.74}, "gap_eV": {"r²SCAN+rVV10": 6.11, "HSE06-D3(BJ)": 6.69}, "band_edges_from_the_vacuum_eV": {"r²SCAN+rVV10": {"highest_filled": -7.84, "lowest_empty": -1.73}, "HSE06-D3(BJ)": {"highest_filled": -8.43, "lowest_empty": -1.74}}, "dipole_e_Å": 0.01, "positions_Å": "Mg24 9.83 1.74 13.87; Cl48 9.98 1.96 11.45; Cl58 9.31 4.24 13.98; Cl59 12.34 2.24 13.98; Cl61 10.53 -0.49 14.39; Cl66 7.51 1.51 14.39"}, {"state": "the surface with 1 CH₃ on its Mg atom and 1 Cl fewer", "formula": "Mg₂₄CH₃Cl₄₇", "other_starts_relaxed_by_dft_lie_higher_by_eV": [0.15, 0.15, 0.15], "bonded_neighbours_Å": {"Mg24": "C72 2.23, Cl65 2.42, Cl48 2.44, Cl60 2.52, Cl58 2.72"}, "bonds_that_tie_it_to_the_surface_Å": {"Mg24": [2.42, 2.44, 2.52, 2.72]}, "ligands'_bonds_to_metal_atoms_Å": ["CH₃: C72–Mg15 2.24, C72–Mg24 2.23"], "rise_from_its_starting_place_Å": -0.01, "bader_charges_e": {"Mg24": 1.73, "C72": -0.8, "sum over the ligands": -0.81}, "gap_eV": {"r²SCAN+rVV10": 5.15, "HSE06-D3(BJ)": 5.73}, "band_edges_from_the_vacuum_eV": {"r²SCAN+rVV10": {"highest_filled": -6.8, "lowest_empty": -1.65}, "HSE06-D3(BJ)": {"highest_filled": -7.39, "lowest_empty": -1.65}}, "dipole_e_Å": 0.09, "positions_Å": "Mg15 12.66 -0.19 13.86; Mg24 9.97 1.59 13.86; Cl48 10.01 1.96 11.45; Cl58 9.35 4.23 13.97; Cl60 12.38 2.31 13.99; Cl65 7.62 1.49 14.44; C72 10.49 -0.54 14.31; H73 10.35 -0.68 15.39; H74 9.47 -0.59 13.89; H75 10.86 -1.52 13.96"}, {"state": "CH₄", "formula": "CH₄", "bonded_neighbours_Å": {"H1": "C2 1.09"}, "bader_charges_e": {"H1": -0.01, "C2": 0.02}}, {"state": "HCl", "formula": "HCl", "bonded_neighbours_Å": {"H1": "Cl2 1.28"}, "bader_charges_e": {"H1": 0.29, "Cl2": -0.29}}, {"state": "the surface without its Mg atom and 2 Cl", "formula": "Mg₂₃Cl₄₆", "bonded_neighbours_Å": {"Cl46": "Mg20 2.39, Mg17 2.39", "Cl63": "Mg23 2.30, Mg17 2.50", "Cl57": "Mg15 2.29, Mg20 2.50", "Mg17": "Cl46 2.39, Cl63 2.50, Cl49 2.51, Cl56 2.58, Cl44 2.59, Cl32 2.61", "Mg23": "Cl63 2.30, Cl62 2.34, Cl56 2.39, Cl54 2.40", "Mg15": "Cl57 2.29, Cl59 2.34, Cl47 2.39, Cl58 2.40", "Cl56": "Mg23 2.39, Mg14 2.50, Mg17 2.58", "Mg14": "Cl44 2.46, Cl31 2.47, Cl40 2.47, Cl56 2.50, Cl41 2.53, Cl54 2.54"}, "gap_eV": {"r²SCAN+rVV10": 5.61, "HSE06-D3(BJ)": 6.21}, "dipole_e_Å": 0.23, "positions_Å": "Mg14 6.40 6.47 11.41; Mg15 13.34 -0.01 13.90; Mg17 9.42 4.27 11.63; Mg23 6.79 4.21 13.86; Cl46 9.98 1.95 11.47; Cl56 6.86 4.01 11.48; Cl57 12.39 2.07 14.11; Cl63 9.07 4.16 14.10"}, {"state": "MgCl(CH₃)", "formula": "MgCH₃Cl", "bonded_neighbours_Å": {"Mg1": "C3 2.06, Cl2 2.19"}, "bader_charges_e": {"Mg1": 1.62, "Cl2": -0.87, "C3": -0.7}, "homo_lumo_gap_eV": {"r²SCAN+rVV10": 5.25, "HSE06-D3(BJ)": 5.72}, "positions_Å": "Mg1 8.11 8.52 7.54; Cl2 6.27 8.89 6.42; C3 9.85 8.17 8.60; H4 10.73 8.52 8.06; H5 9.84 8.67 9.57; H6 10.00 7.10 8.79"}, {"state": "MgCl₂", "formula": "MgCl₂", "bonded_neighbours_Å": {"Mg1": "Cl3 2.17, Cl2 2.17"}, "bader_charges_e": {"Mg1": 1.7, "Cl3": -0.85}}]}, "run_times": ["r²SCAN+rVV10 relaxation in our DFT code, with the learned potential PET-MAD choosing the steps, 7 runs (69 to 75 atoms): 32 to 93 s each on 16 vCPUs (AMD EPYC).", "r²SCAN+rVV10 single point in our DFT code, with a search for lower electronic states, 11 runs (69 to 75 atoms): 41 to 135 s each on 16 vCPUs (AMD EPYC).", "search for low forms with the learned potential PET-MAD and D3(BJ), 5 runs (69 to 75 atoms): 631 to 1,214 s each on 16 vCPUs (AMD EPYC, Intel Xeon).", "search for low forms with the learned potential PET-MAD and D3(BJ) (72 atoms): 711 s on 32 vCPUs (AMD EPYC).", "rev-vdW-DF2 single point in our DFT code, with a search for lower electronic states, 4 runs (69 to 75 atoms): 30 to 42 s each on 16 vCPUs (AMD EPYC).", "RPBE single point in our DFT code, with a search for lower electronic states, 4 runs (69 to 75 atoms): 20 to 25 s each on 16 vCPUs (AMD EPYC).", "HSE06-D3(BJ) single point in our DFT code, with a search for lower electronic states, 3 runs (69 to 72 atoms): 12 to 16 s each on one H200.", "ωB97M-V single point in our DFT code, with a search for lower electronic states, 4 runs (69 to 75 atoms): 26 to 30 s each on one H200.", "HSE06-D3(BJ) single point in our DFT code, with a search for lower electronic states (75 atoms): 15 s on one H100.", "search for a molecule's low forms with the learned potential OrbMol-v2, 4 runs (2 to 6 atoms): 8 to 13 s each on 8 vCPUs (AMD EPYC).", "r²SCAN+rVV10 relaxation of a molecule in our DFT code, with the learned potential OrbMol-v2 choosing the steps, 4 runs (2 to 6 atoms): 12 to 17 s each on 16 vCPUs (AMD EPYC).", "r²SCAN+rVV10 single point of a molecule in our DFT code, with a search for lower electronic states, 8 runs (2 to 6 atoms): 30 to 50 s each on 8 vCPUs (AMD EPYC).", "rev-vdW-DF2 single point of a molecule in our DFT code, with a search for lower electronic states, 4 runs (2 to 6 atoms): 21 to 30 s each on 8 vCPUs (AMD EPYC).", "RPBE single point of a molecule in our DFT code, with a search for lower electronic states, 4 runs (2 to 6 atoms): 9 to 21 s each on 8 vCPUs (AMD EPYC).", "HSE06-D3(BJ) single point of a molecule in our DFT code, with a search for lower electronic states, 4 runs (2 to 6 atoms): 17 to 35 s each on 8 vCPUs (AMD EPYC).", "ωB97M-V single point of a molecule in our DFT code, with a search for lower electronic states, 3 runs (2 to 5 atoms): 52 to 72 s each on 8 vCPUs (AMD EPYC).", "a run of our DFT code that needed more memory (6 atoms): 59 s on 8 vCPUs (AMD EPYC).", "ωB97M-V single point of a molecule in our DFT code, with a search for lower electronic states (6 atoms): 17 s on one H100.", "r²SCAN+rVV10 single point of the bulk crystal in our DFT code, with a search for lower electronic states (3 atoms): 4 s on 16 vCPUs (AMD EPYC).", "rev-vdW-DF2 single point of the bulk crystal in our DFT code, with a search for lower electronic states (3 atoms): 4 s on 16 vCPUs (AMD EPYC).", "RPBE single point of the bulk crystal in our DFT code, with a search for lower electronic states (3 atoms): 4 s on 16 vCPUs (AMD EPYC).", "HSE06-D3(BJ) single point of the bulk crystal in our DFT code, with a search for lower electronic states (3 atoms): 69 s on 16 vCPUs (AMD EPYC).", "ωB97M-V single point of the bulk crystal in our DFT code, with a search for lower electronic states (3 atoms): 16 s on one H200."]}